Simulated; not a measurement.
{"formula": "BN", "space_group": "P6_3/mmc", "property": "core-level binding energy in X-ray photoemission", "of": {"line": "N 1s"}, "method": {"name": "HSE06 without the valence electrons' spin–orbit coupling, with a core electron taken out of one atom in a supercell of 96 atoms, and the valence electrons relaxed (ΔSCF)", "program": "dft", "known_error": "In our tests without moments, this calculation in HSE06 missed 25 measured lines of B to Ti by 0.45 eV on average, mostly on the low side."}, "notes": ["The hole leaves the supercell charged. The DFT code adds 0.41 eV for its periodic images, with the electrons' permittivity of 2.3 to 4.3 that it gives in r²SCAN.", "Counted from the valence band's top, an energy tells as much of that top as of the atom's charge, and a spectrum that is counted from the Fermi level would lie higher.", "The energies are the calculation's own, with no measured line to set their scale. In the supercell, the DFT code's search for a lower state of the electrons was off. Satellites, vibrations and surfaces are left out.", "The remaining notes are on the crystal's structure and ground state.", "The gap in r²SCAN+rVV10 is typically 20 to 30% too narrow, by our tests."], "values": {"binding_energy_from_the_valence_band_top_eV": 395.82, "counted_from": "the valence band's top"}, "structure": {"cell": {"a": 2.499, "c": 7.006}, "sites": [["B", "2c", "1/3", "2/3", 0.25], ["N", "2b", 0, 0, 0.25]], "relaxed_in": "r²SCAN+rVV10", "starting_structure": "a calculated one from the Materials Project"}, "ground_state": {"method": "r²SCAN+rVV10", "program": "dft", "energy_above_hull_meV_per_atom": 14, "magnetic_order": "none"}, "notes_on_the_results": {"notes": ["The same calculation in plain r²SCAN gives 396.79 eV. Part of that difference is the core's own, and alike in all of the element's crystals.", "The remaining notes are on the crystal's structure and ground state.", "The crystal lies 14 meV per atom above another structure of this formula, a measured one (COD 9008997) in space group P6_3/mmc too but with its atoms arranged differently."]}, "run_times": {"this_property": ["HSE06 single point (4 atoms, 192 k-points): 3 s on 16 vCPUs (AMD EPYC).", "r²SCAN DFPT permittivity and Born charges with their ground state (4 atoms, 324 k-points, 324-point k-mesh for the density and further k-points of its own for the field's response): 4 s on 4 vCPUs (AMD EPYC).", "pydefect, image-charge correction: 2 s on 4 vCPUs (AMD EPYC).", "HSE06 ΔSCF core-level binding energy from a ground state and a spin-polarised core-hole run (96 atoms, 2×2×2 k-mesh): 4.0 min on 32 vCPUs (AMD EPYC).", "r²SCAN+rVV10 single point (4 atoms, 192 k-points): 2 s on 4 vCPUs (AMD EPYC).", "r²SCAN single point (4 atoms, 192 k-points): 2 s on 4 vCPUs (AMD EPYC).", "r²SCAN ΔSCF core-level binding energy from a ground state and a spin-polarised core-hole run (96 atoms, 2×2×2 k-mesh): 34 s on 16 vCPUs (AMD EPYC).", "Together these used 2.3 vCPU-hours."]}}